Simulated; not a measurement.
{"formula": "RbDy(SeO4)2", "space_group": "P-3", "property": "orbital make-up of the electronic states", "method": {"name": "r²SCAN, with Löwdin's projections of the states", "program": "our DFT code", "known_error": "In our tests on 61 crystals, our DFT code and VASP agreed within 0.05 eV on a centre and 1 point on a share nine times in ten, but another choice of orbitals often changes a share by 10 to 60% of itself, and typically moves a centre by 0.1 eV, or by 0.3 for an early metal's d and 0.7 for a metal's p."}, "notes": ["Our DFT code projects the states on free atoms' orbitals, made orthogonal by Löwdin's method, and our own script averages over energy, so counts and shares are approximate.", "A shell's centre is the mean energy of the middle 80% of its filled states, over all its element's atoms, and its marks are the means around their 10% and 90% points. Its count includes its share of the bonds, so a formally empty shell has one too.", "What a shell has below the lowest energy that is counted, as in the 2s bands of N, O and F, is left out, so its count can be short.", "Energies are from the valence-band top, and states are counted down to −12 eV, or −17 for Rb 4p. A shell may have gaps between its marks, so its centre is a mean and needn't be a level. Weight in a distant band can pull a mark far out, and the centre too.", "The shares of the highest filled and the lowest empty state are means over any states that are degenerate with them. Those within 0.3 eV can differ, since a flatter band nearby can outweigh that state.", "The d shell of Dy is wide enough to take in part of the neighbours' states, so its weight in the filled states can be too high.", "These states are calculated without spin–orbit coupling, which would split Rb 4p and Se 4p.", "The remaining notes are on the crystal's structure and ground state.", "Dy is calculated as trivalent, with its 4f electrons held in the core, so their moment and levels are left out. Its PAW file is pslibrary's, regenerated with an added f projector that was set by agreement with VASP.", "The gap in r²SCAN is usually too narrow, but the 4f levels that are left out, above all Pr's and Tb's, can really lie inside a wide gap, and make the real one narrower still."], "caution": "Some of these results are doubtful; see the notes after them.", "structure": {"cell": {"a": 5.408, "c": 8.444}, "sites": [["Rb", "1a", 0, 0, 0], ["Dy", "1b", 0, 0, 0.5], ["Se", "2d", "1/3", "2/3", 0.2668], ["O", "2d", "1/3", "2/3", 0.0758], ["O", "6g", 0.0793, 0.3574, 0.3359]], "relaxed_in": "r²SCAN", "starting_structure": "a calculated one from the Alexandria database"}, "values": {"filled_shells": {"Rb 4p": {"electrons_per_atom": 6.0, "centre_eV": -7.78, "lower_mark_eV": -7.9, "upper_mark_eV": -7.7}, "Dy 5d": {"electrons_per_atom": 1.2, "centre_eV": -3.13, "lower_mark_eV": -7.4, "upper_mark_eV": -0.9}, "Se 4p": {"electrons_per_atom": 1.4, "centre_eV": -5.04, "lower_mark_eV": -5.7, "upper_mark_eV": -3.4}, "O 2p": {"electrons_per_atom": 4.9, "centre_eV": -1.86, "lower_mark_eV": -5.5, "upper_mark_eV": -0.2}}, "shares_within_0.3_eV_of_the_valence_band_top_percent": {"O 2p": 98, "Dy 5d": 1, "the rest": 1}, "shares_within_0.3_eV_of_the_conduction_band_bottom_percent": {"O 2p": 28, "Se 4p": 1, "Dy 5d": 1, "the rest": 71}, "shares_of_the_highest_filled_state_percent": {"O 2p": 98, "the rest": 2}, "shares_of_the_lowest_empty_state_percent": {"O 2p": 25, "the rest": 75}}, "ground_state": {"method": "r²SCAN", "program": "our DFT code", "energy_above_hull_meV_per_atom": 0, "magnetic_order_without_4f_moments": "none"}, "notes_on_the_results": {"notes": ["The highest energy at which Rb 4p holds most of the states is −7.68 eV, and the next band begins 1.90 eV above that.", "The rest of the states lies in shells that aren't named, such as most elements' outer s, or in no orbital, as between the atoms. At the conduction-band bottom it is so large that the named shells are a poor description. Most metals' empty p shells aren't projected on, so their neighbours' counts and shares take in part of that weight."]}, "run_times": {"this_property": ["Our DFT code, r²SCAN single point with density of states (12 atoms, 108 k-points, 1,008-point k-mesh for the density of states): 20 s on 16 vCPUs (Intel Xeon)."]}}